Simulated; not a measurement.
{"formula": "ScPdPtZn", "space_group": "I-4m2", "property": "relaxed structure and formation energy", "method": {"name": "r²SCAN", "program": "our DFT code", "known_error": "On alloys and other crystals with few anions or none in our tests, it missed measured formation enthalpies by 0.05 eV per atom and volumes by 1.5% on average. Its competing phases and elements may have used any of our builds. Put on one zero, their energies agreed within 0.13 meV per atom in nine of ten, but about one magnetic run in fifty ended in another state."}, "notes": ["A learned potential took the relaxation's first steps, and DFT finished it. No distortion of lower symmetry was looked for, except any that an order of spins or orbitals brings, so the crystal may be unstable against one.", "The values with spin–orbit coupling rest on a further run, with no atom moved. All the others leave it out. In our tests on six compounds, our DFT code and VASP differed by 0.01 eV per atom on average in the coupling's effect on the formation energy.", "The hull is built from a list of measured and predicted phases of these elements, in the same method. Most of those were relaxed by a learned potential and then loosely by DFT, which in a few left the potential's cell as it was.", "In our tests the cohesive energies of 22 transition metals missed by 0.4 eV per atom on average, and a compound carries its elements' errors in proportion.", "The states at the Fermi level are averaged over about 0.1 eV.", "The formation energy is relative to hcp Sc (ferromagnetic in r²SCAN, unlike the real metal; the moments lower that metal by about 40 meV per Sc atom), fcc Pd (ferromagnetic in r²SCAN, unlike the real metal; the moments lower that metal by about 10 meV per Pd atom), fcc Pt and hcp Zn.", "Our list of phases has no other structure of this formula, so none was compared."], "values": {"formation_energy_eV_per_atom": -0.944, "energy_above_hull_meV_per_atom": 14, "cohesive_energy_eV_per_atom": 4.76, "band_gap_eV": 0.0, "states_at_fermi_level_per_eV_per_atom": 0.32, "unenhanced_sommerfeld_coefficient_mJ_per_K2_per_mol_of_atoms": 0.76, "density_g_per_cm3": 10.95, "volume_Å3_per_atom": 15.62, "magnetic_order": "none", "formation_energy_with_spin_orbit_eV_per_atom": -0.928, "band_gap_with_spin_orbit_eV": 0.0, "states_at_fermi_level_with_spin_orbit_per_eV_per_atom": 0.33, "dimensions_of_bonding": 3, "is_polar": false, "nearest_neighbours_Å": {"Pd–Zn": 2.76, "Sc–Pd": 2.76, "Sc–Pt": 2.76}, "neighbours": {"Sc": "4 Pd at 2.76 Å, 4 Pt at 2.76 Å and 4 Zn at 2.92 Å [cuboctahedron]", "Pd": "4 Sc at 2.76 Å, 4 Zn at 2.76 Å and 4 Pt at 2.92 Å [cuboctahedron]", "Pt": "4 Sc at 2.76 Å, 4 Zn at 2.76 Å and 4 Pd at 2.92 Å [cuboctahedron]", "Zn": "4 Pd at 2.76 Å, 4 Pt at 2.76 Å and 4 Sc at 2.92 Å [cuboctahedron]"}, "lowest_mixture_of_other_formulas": [{"formula": "PdZn", "space_group": "P4/mmm", "share_of_atoms": 0.5, "formation_energy_eV_per_atom": -0.596, "structure_is_from": "the Materials Project"}, {"formula": "ScPt", "space_group": "Cmcm", "share_of_atoms": 0.5, "formation_energy_eV_per_atom": -1.32, "structure_is_from": "OQMD"}], "energy_above_that_mixture_meV_per_atom": 14}, "structure": {"cell": {"a": 4.125, "c": 7.344}, "sites": [["Sc", "2a", 0, 0, 0], ["Pd", "2c", 0, 0.5, 0.25], ["Pt", "2d", 0, 0.5, 0.75], ["Zn", "2b", 0, 0, 0.5]], "relaxed_in": "r²SCAN", "before_relaxation": {"source": "a calculated one from the Open Quantum Materials Database", "space_group": "I-4m2", "cell": {"a": 4.161, "c": 7.397}, "sites": [["Sc", "2a", 0, 0, 0], ["Pd", "2c", 0, 0.5, 0.25], ["Pt", "2d", 0, 0.5, 0.75], ["Zn", "2b", 0, 0, 0.5]]}}, "notes_on_the_results": {"notes": ["The ScPt in the mixture lies 15 meV per atom below a measured form, which is in space group Pm-3m (COD 1523662).", "No lower state came from starting with parallel or opposed spins."]}, "run_times": {"relaxation_and_ground_state": ["The learned potential PET-MAD, first guess at the structure, which DFT may not use (4 atoms): 20 s on 4 vCPUs (Intel Xeon).", "Our DFT code, r²SCAN single point, 7 runs: from 7 s (4 atoms, 600 k-points, light settings) to 16 s (8 atoms, 300 k-points, spin-polarised, light settings) on 4 vCPUs (AMD EPYC), summing to 75 s.", "Our DFT code, r²SCAN single point (8 atoms, 300 k-points, spin-polarised, light settings): 10 s on 16 vCPUs (AMD EPYC).", "Our DFT code, r²SCAN relaxation (4 atoms, 600 k-points, 7 steps): 16 s on 4 vCPUs (AMD EPYC).", "Our DFT code, r²SCAN relaxation (4 atoms, 3,456 k-points, 6 steps): 16 s on 16 vCPUs (AMD EPYC).", "Our DFT code, r²SCAN single point with band energies (4 atoms, 800 k-points, bands at 301 k-points): 23 s on 4 vCPUs (AMD EPYC).", "Our DFT code, r²SCAN single point with density of states (4 atoms, 14×14×14 k-mesh): 26 s on 4 vCPUs (AMD EPYC).", "Our DFT code, r²SCAN+SOC single point with density of states (4 atoms, 14×14×14 k-mesh): 21 s on 16 vCPUs (AMD EPYC).", "Together these used 23 vCPU-minutes."]}}